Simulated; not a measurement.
{"formula": "YMgAu4Al2", "space_group": "R-3m", "property": "electric field gradients and quadrupole couplings", "method": {"name": "r²SCAN", "program": "dft", "known_error": "These runs use's own PAW data, which differ from the ground state's."}, "notes": ["The gradients are for atoms at rest. Vzz is the tensor's principal value of largest size. A coupling is the size of eQVzz/h, for the isotope's tabulated quadrupole moment Q (Stone, IAEA, INDC(NDS)-0833, 2021). A site's number counts its element's sites in the structure's order.", "Spin–orbit coupling is left out, which can move the gradients at and beside Au. In our tests it moved some heavy elements' by next to nothing, and Bi's in Bi₂Se₃ by over half."], "caution": "Some of these results are doubtful; see the notes after them.", "values": {"sites": {"Y": {"Vzz_1e21_V_per_m2": -0.18, "asymmetry": 0.0}, "Mg": {"Vzz_1e21_V_per_m2": 0.47, "asymmetry": 0.0, "isotope": "25Mg", "quadrupole_coupling_size_MHz": 2.26, "highest_NQR_line_MHz": 0.677}, "Au1": {"Vzz_1e21_V_per_m2": -1.82, "asymmetry": 0.0, "Vzz_axis": "along c (towards a neighbouring Al)", "isotope": "197Au", "quadrupole_coupling_size_MHz": 24.1, "highest_NQR_line_MHz": 12.1}, "Au2": {"Vzz_1e21_V_per_m2": 12.6, "asymmetry": 0.0, "Vzz_axis": "along c (towards a neighbouring Mg)", "isotope": "197Au", "quadrupole_coupling_size_MHz": 167, "highest_NQR_line_MHz": 83.4}, "Al": {"Vzz_1e21_V_per_m2": 1.42, "asymmetry": 0.0, "isotope": "27Al", "quadrupole_coupling_size_MHz": 5.03, "highest_NQR_line_MHz": 1.51}}}, "structure": {"cell": {"a": 4.46, "c": 25.738}, "sites": [["Y", "3a", 0, 0, 0], ["Mg", "3b", 0, 0, 0.5], ["Au", "6c", 0, 0, 0.1294], ["Au", "6c", 0, 0, 0.3946], ["Al", "6c", 0, 0, 0.2426]], "relaxed_in": "r²SCAN", "starting_structure": "a calculated one from the Alexandria database"}, "ground_state": {"method": "r²SCAN", "program": "dft", "energy_above_hull_meV_per_atom": 52, "magnetic_order": "none"}, "notes_on_the_results": {"notes": ["At Au1, a coarser mesh of k-points changes the gradient by 7%.", "By Löwdin's projections in the DFT code, Au1's d orbitals hold 9.70 electrons, and dxy + dx²−y² − (dxz + dyz)/2 − dz² is 0.00, with z along the axis of Vzz; Au2's d orbitals hold 9.63 electrons, and dxy + dx²−y² − (dxz + dyz)/2 − dz² is −0.05, with z along the axis of Vzz. These counts move charge from anions to cations, so they compare only between sites with like neighbours, and to about 0.03 electron. A positive imbalance makes Vzz more positive, but uneven p orbitals, which aren't counted, often outweigh it.", "The gradient at Au1 and Au2 is less sure than the known error says. Those of linear gold(I) were 11 to 38% too small, and those of square-planar gold(III) up to 1.9 mm/s off, most of all where the measured one is near zero.", "At Y, Mg and Al, a coarser mesh of k-points may change the gradient by up to a quarter, or by 0.04 × 10²¹ V/m² where it is small."]}, "run_times": {"this_property": ["r²SCAN single point with electric field gradients (8 atoms, 2,916 k-points): 37 s on 4 vCPUs (Intel Xeon).", "r²SCAN single point with electric field gradients on a coarser k-mesh as a check (8 atoms, 1,372 k-points): 30 s on 4 vCPUs (Intel Xeon).", "r²SCAN single point (8 atoms, 722 k-points): 19 s on 4 vCPUs (AMD EPYC).", "Together these used 5.7 vCPU-minutes."]}}